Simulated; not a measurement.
{"formula": "VZn3", "space_group": "R-3m", "property": "magnetic ordering temperature, exchange couplings and magnons", "method": {"name": "r²SCAN linear response, with a classical Monte Carlo", "program": "The DFT code and UppASD 6.0.2"}, "notes": ["These values belong to the calculated collinear order, which may well not be the real one, and another order would have others.", "The spins are turned slightly, with all the electrons free to relax, and the energy is mapped on E = −Σ J e·e over pairs of unit vectors, so a positive J favours parallel spins.", "The response is on a k-mesh of 900 points, with 92 empty bands and a smearing of 0.1 eV.", "The model leaves out anisotropy, which can hold a collinear order against a small gain.", "The Curie–Weiss temperature is much rougher than an ordering temperature, and can have the wrong sign where couplings compete.", "A coupling's neighbours are the number of such pairs that an atom of its first site has, on average.", "The remaining notes are on the crystal's structure and ground state.", "r²SCAN can give a metal moments that are too large, or that the real one lacks, and can choose the wrong order."], "caution": "Some of these results are doubtful; see the notes after them.", "values": {"neel_temperature_K": null, "mean_field_temperature_K": null, "curie_weiss_temperature_K": -1380, "model_keeps_the_order": false, "magnon_bandwidth_meV": null, "mean_spins_with_what_they_induce_μB": {"V": 1.51}, "chief_couplings": [{"pair": "V–V", "distance_Å": 2.55, "neighbours": 2, "spins": "opposed", "J_meV": -110.0}, {"pair": "V–V", "distance_Å": 5.09, "neighbours": 2, "spins": "parallel", "J_meV": 19.4}, {"pair": "V–V", "distance_Å": 5.09, "neighbours": 2, "spins": "opposed", "J_meV": 7.7}, {"pair": "V–V", "distance_Å": 5.09, "neighbours": 4, "spins": "parallel", "J_meV": -2.5}, {"pair": "V–V", "distance_Å": 5.3, "neighbours": 2, "spins": "parallel", "J_meV": -29.4}, {"pair": "V–V", "distance_Å": 5.3, "neighbours": 4, "spins": "opposed", "J_meV": -21.9}, {"pair": "V–V", "distance_Å": 6.06, "neighbours": 2, "spins": "parallel", "J_meV": -11.9}, {"pair": "V–V", "distance_Å": 6.06, "neighbours": 4, "spins": "opposed", "J_meV": -5.8}, {"pair": "V–V", "distance_Å": 6.57, "neighbours": 2, "spins": "opposed", "J_meV": 5.7}, {"pair": "V–V", "distance_Å": 6.57, "neighbours": 4, "spins": "parallel", "J_meV": 0.6}, {"pair": "V–V", "distance_Å": 9.06, "neighbours": 4, "spins": "parallel", "J_meV": 2.8}, {"pair": "V–V", "distance_Å": 9.06, "neighbours": 8, "spins": "half opposed", "J_meV": 1.7}]}, "structure": {"cell": {"a": 8.697, "c": 2.545}, "sites": [["V", "3a", 0, 0, 0], ["Zn", "9e", 0.5, 0, 0]], "relaxed_in": "r²SCAN", "starting_structure": "a calculated one from the Alexandria database"}, "ground_state": {"method": "r²SCAN", "program": "dft", "energy_above_hull_meV_per_atom": 51, "magnetic_order": "antiferromagnetic"}, "notes_on_the_results": {"notes": ["In this calculation it is a metal.", "All of one atom's couplings add up to: V +267 meV. In such a sum each counts as positive where it favours this order. The model fades them out between 7 and 14 Å, and each sum is of the faded ones, though the chief couplings are given whole. In the model, parallel spins lie 312 meV per spin above this order, with the structure held.", "Cooled in UppASD, the model ends in another collinear order, 50 meV per spin below this order. That gain is 27.4% of the cooled state's energy. In that state the V–V pairs at 5.30 Å that are parallel in this order have a mean cosine of −1.00, and the V–V pairs at 5.30 Å that are opposed in this order have a mean cosine of 0.00.", "In a classical Monte Carlo (UppASD) the cooled state orders at 807 K, against 1420 K in mean field. Since that state isn't the collinear order that was calculated, neither of its temperatures is given as a value. Couplings from small turns may not hold so far from the calculated order, so they suggest only that turning some spins would lower it.", "The remaining notes are on the crystal's structure and ground state.", "The crystal's relaxation began in space group Imm2 with 4 atoms in the primitive cell, and ended within 0.03 Å of the higher symmetry of space group R-3m.", "The crystal lies 51 meV per atom above another structure of this formula, a measured one (COD 1527225) in space group Pm-3m.", "Against the structure on which the magnetic orders were first compared, the lowest one's relaxation strains the crystal by up to 9.0% and shifts atoms by up to 0.32 Å."]}, "run_times": {"this_property": ["r²SCAN single point (8 atoms, 150 k-points, spin-polarised, light settings): 17 s on 4 vCPUs (Intel Xeon).", "r²SCAN single point with exchange couplings (8 atoms, 900 k-points, spin-polarised): 39 min on 16 vCPUs (Intel Xeon).", "UppASD, classical Heisenberg Monte Carlo temperature scan with the model's ground state (2 spins and 220 couplings per cell, supercells of some thousands of spins): 30 s on 16 vCPUs (AMD EPYC).", "Together these used 11 vCPU-hours."]}}